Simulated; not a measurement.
{"formula": "BaSr2Al6", "space_group": "P6/mmm", "property": "relaxed structure and formation energy", "method": {"name": "r²SCAN", "program": "dft", "known_error": "On alloys and other crystals with few anions or none in our tests, it missed measured formation enthalpies by 0.05 eV per atom and volumes by 1.5% on average. Its competing phases and elements may have used any of our builds. Put on one zero, their energies agreed within 0.13 meV per atom in nine of ten, but about one magnetic run in fifty ended in another state."}, "notes": ["A learned potential took the relaxation's first steps, and DFT finished it. No distortion of lower symmetry was looked for, except any that an order of spins or orbitals brings, so the crystal may be unstable against one.", "The hull is built from a list of measured and predicted phases of these elements, in the same method. Most of those were relaxed by a learned potential and then loosely by DFT, which in a few left the potential's cell as it was.", "The states at the Fermi level are averaged over about 0.1 eV.", "The formation energy is relative to bcc Ba, fcc Sr (ferromagnetic in r²SCAN, unlike the real metal; the moments lower that metal by about 8 meV per Sr atom) and fcc Al.", "Our list of phases has no other structure of this formula, so none was compared."], "values": {"formation_energy_eV_per_atom": -0.264, "energy_above_hull_meV_per_atom": 37, "cohesive_energy_eV_per_atom": 3.28, "band_gap_eV": 0.0, "states_at_fermi_level_per_eV_per_atom": 0.48, "unenhanced_sommerfeld_coefficient_mJ_per_K2_per_mol_of_atoms": 1.14, "density_g_per_cm3": 2.97, "volume_Å3_per_atom": 29.46, "magnetic_order": "none", "dimensions_of_bonding": 3, "is_polar": false, "nearest_neighbours_Å": {"Al–Al": 2.57, "Sr–Al": 3.61, "Ba–Al": 3.63}, "neighbours": {"Ba": "12 Al at 3.63 Å", "Sr": "12 Al at 3.61 Å", "Al": "3 Al (1 at 2.57 and 2 at 2.63 Å), 4 Sr at 3.61 Å and 2 Ba at 3.63 Å"}, "lowest_mixture_of_other_formulas": [{"formula": "BaSr4Al9", "space_group": "R-3m", "share_of_atoms": 0.778, "formation_energy_eV_per_atom": -0.304, "structure_is_from": "OQMD"}, {"formula": "BaAl4", "space_group": "I4/mmm", "share_of_atoms": 0.145, "formation_energy_eV_per_atom": -0.28, "structure_is_from": "the Materials Project"}, {"formula": "Ba21Al40", "space_group": "P31m", "share_of_atoms": 0.077, "formation_energy_eV_per_atom": -0.298, "structure_is_from": "the Materials Project"}], "energy_above_that_mixture_meV_per_atom": 37}, "structure": {"cell": {"a": 7.83, "c": 4.994}, "sites": [["Ba", "1a", 0, 0, 0], ["Sr", "2c", "1/3", "2/3", 0], ["Al", "6k", 0.3357, 0, 0.5]], "relaxed_in": "r²SCAN", "before_relaxation": {"source": "a calculated one from the Alexandria database", "space_group": "P6/mmm", "cell": {"a": 7.841, "c": 4.965}, "sites": [["Ba", "1a", 0, 0, 0], ["Sr", "2c", "1/3", "2/3", 0], ["Al", "6k", 0.3356, 0, 0.5]]}}, "notes_on_the_results": {"notes": ["No moments survive from a start with parallel spins."]}, "run_times": {"relaxation_and_ground_state": ["The learned potential PET-MAD, first guess at the structure, which DFT may not use (9 atoms): 12 s on 4 vCPUs (AMD EPYC).", "r²SCAN single point, 4 runs (9 atoms): from 8 s (175 k-points, light settings) to 12 s (175 k-points, spin-polarised, light settings) on 4 vCPUs (AMD EPYC), summing to 42 s.", "r²SCAN relaxation (9 atoms, 200 k-points, 5 steps): 15 s on 4 vCPUs (AMD EPYC).", "r²SCAN single point with band energies (9 atoms, 200 k-points, bands at 104 k-points): 7 s on 16 vCPUs (AMD EPYC).", "Together these used 6.5 vCPU-minutes."]}}